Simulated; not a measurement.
{"formula": "La2YZnO", "space_group": "P4/mmm", "property": "Bader charges", "method": {"name": "r²SCAN, with Bader's analysis of the density", "program": "our DFT code", "known_error": "In our tests on over 100 crystals, our DFT code's and VASP's mean charges of an element differed by 0.01 e in the median, and by about 0.3 e at most, in perchlorates, where our DFT code's match a calculation with all the electrons."}, "notes": ["A Bader charge is not an oxidation state: in a salt it's usually smaller, and in an alloy it also counts how the atoms share the space.", "Our own script averages the atoms' charges, and gives any maximum of the density on a bond between two like atoms of a non-metal or metalloid to those atoms.", "Electrons between the atoms, as in an electride, count as an atom's unless the density has a maximum there."], "structure": {"cell": {"a": 5.06, "c": 4.676}, "sites": [["La", "2e", 0, 0.5, 0.5], ["Y", "1a", 0, 0, 0], ["Zn", "1c", 0.5, 0.5, 0], ["O", "1b", 0, 0, 0.5]], "relaxed_in": "r²SCAN", "starting_structure": "a calculated one from the Alexandria database"}, "values": {"mean_charges_e": {"La": 1.0, "Y": 1.17, "Zn": -1.64, "O": -1.53}, "mean_basin_volumes_Å3": {"La": 26.2, "Y": 20.8, "Zn": 34.2, "O": 12.3}}, "ground_state": {"method": "r²SCAN", "program": "our DFT code", "energy_above_hull_meV_per_atom": 106, "magnetic_order": "none"}, "run_times": {"this_property": ["Our DFT code, r²SCAN single point with Bader charges (5 atoms, 686 k-points): 18 s on 4 vCPUs (Intel Xeon)."]}}